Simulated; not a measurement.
{"material": "amorphous Zn₄₆Sn₂₉Ga₂₀In₅ oxide", "family": "amorphous oxide semiconductors", "design": {"base": "Zn", "second": "Ga", "second_percent": 20, "third": "Sn", "third_percent": 29, "fourth": "In", "fourth_percent": 5}, "nominal_atomic_percent": {"Ga": 8.28, "In": 2.07, "O": 58.59, "Sn": 12.01, "Zn": 19.05}, "method": "One cell of this glass, which learned potentials quenched from the melt and DFT then relaxed. One cell's values scatter about the glass's. Springs kept the hot anions from pairing. So fast a quench leaves more disorder than a real glass has, and the composition may really crystallise or unmix. VASP then calculated the cells in r²SCAN+rVV10 at one k-point, without spin. A cell counts as relaxed if no force is over 0.15 eV/Å. A learned potential proposes how the ions follow a strain or a field, and directions in which it slides are pinned. That can leave one cell's modulus a fifth too high. The moduli are Voigt's averages, an upper bound. Neighbours are counted within 1.32 times the cation's usual distance to its three nearest anions, and their means are over the cations. The mean bond length averages each kind of bond's median. The formation energy is from the elements' crystals and molecules, whose runs had their own cutoff and k-meshes, with no correction. The electrons' responses are plain r²SCAN's. ε∞ is from our DFT code, by perturbation theory on a 3×3×3 mesh, with the cells as VASP had relaxed them. The ions' part of κ is VASP's, with Born charges from a finite field at one k-point. The spectrum is VASP's, of independent electrons on a 3×3×3 mesh, with the empty bands raised by HSE06's shift. Tauc's line is fitted where α is 30,000 to 200,000 per cm, and no gap is given where it ends well below the cells' lowest transitions. The index is at 633 nm, from our DFT code's ε∞, with that spectrum's dispersion.", "check_against_measurements": {"summary": "Against measurements on dense films and bulk glasses of oxides and oxynitrides, this method's mean error, and its root-mean-square error in a change, were: density 1% low and 5% (45 cases); Young's modulus 18% low and 21% (29 cases); index 1% high and 3% (34 cases); dielectric constant κ 3% low and 37% (76 cases); Tauc gap 13% low and 23% (31 cases, and 1 with no value). Over amorphous materials of all sorts, they were 1% high and 2% for 50 bond lengths, and 1% high and 13% for 53 coordination numbers. No formation energy or thermal conductivity was compared. Those cases had ε∞ from VASP's finite field at one k-point, so the index and κ with our DFT code's ε∞ haven't been compared with measurements.", "properties": {"density": {"bar": "met", "least_change_taken_as_resolved": "12%"}, "Young's modulus": {"bar": "missed, with an error in a change of 21% (23% among films), against a bar of 11% and 64% for predicting no change", "least_change_taken_as_resolved": "26%"}, "refractive index": {"bar": "missed, with an error in a change of 4.1% among films, against a bar of 3.5% and 19% for predicting no change", "least_change_taken_as_resolved": "7%"}, "dielectric constant κ": {"bar": "missed, with an error in a change of 37% (45% among films), against a bar of 15% and 90% for predicting no change", "least_change_taken_as_resolved": "57%"}, "mean bond length": {"bar": "missed, with an error in a change of 2.7% among films, against a bar of 2% and 22% for predicting no change", "least_change_taken_as_resolved": "4%"}, "mean coordination number": {"bar": "missed, with an error in a change of 13% (15% among films), against a bar of 10% and 69% for predicting no change", "least_change_taken_as_resolved": "17%"}}}, "atoms_in_the_cell": {"Ga": 8, "In": 2, "O": 58, "Sn": 12, "Zn": 19}, "density_g_per_cm3": 6.061, "youngs_modulus_gpa": 115.746, "mean_coordination": 5.049, "mean_bond_length_angstrom": 2.015, "formation_energy_ev_per_atom": -1.732, "static_dielectric_constant": 13.925, "refractive_index": 2.101, "bulk_modulus_gpa": 120.431, "shear_modulus_gpa": 43.195, "electronic_dielectric_constant": 4.2, "hse06_gap_between_levels_at_gamma_ev": 2.249, "failures": [], "structure_from_the_learned_potential": {"cubic_cell_side_angstrom": 10.64, "positions_angstrom": {"Ga": [[6.068, 0.604, 1.85], [2.32, 1.247, 2.526], [0.102, 3.63, 2.667], [4.585, 10.153, 6.48], [1.794, 9.312, 5.844], [8.649, 7.477, 9.911], [2.271, 7.105, 9.44], [4.704, 7.224, 7.75]], "In": [[6.478, 0.652, 9.585], [0.83, 9.052, 1.283]], "O": [[1.959, 0.761, 9.55], [5.87, 0.644, 5.778], [1.928, 8.857, 10.026], [7.559, 0.14, 0.656], [2.752, 10.034, 7.286], [7.897, 1.061, 8.085], [6.98, 5.042, 2.432], [0.967, 7.226, 2.156], [2.54, 9.998, 2.177], [5.576, 10.072, 3.175], [6.923, 3.482, 4.876], [0.236, 2.863, 4.684], [10.588, 1.277, 7.34], [5.741, 2.412, 1.85], [8.996, 3.157, 1.798], [3.173, 6.537, 0.317], [3.835, 4.775, 5.346], [0.579, 6.463, 8.928], [9.793, 8.807, 10.538], [6.041, 5.922, 7.544], [4.94, 10.533, 0.325], [8.181, 8.989, 5.495], [5.72, 2.599, 9.762], [7.69, 1.059, 2.976], [8.372, 3.814, 9.593], [5.82, 5.179, 10.481], [9.923, 1.164, 10.21], [1.262, 7.557, 5.994], [0.554, 1.821, 2.172], [3.098, 6.374, 7.935], [5.46, 8.516, 6.748], [3.253, 6.976, 3.58], [3.487, 9.422, 5.008], [1.707, 4.585, 3.607], [6.334, 6.374, 4.818], [4.093, 4.736, 2.076], [1.234, 4.767, 6.282], [3.032, 2.206, 1.143], [5.881, 3.282, 7.254], [9.667, 5.002, 3.612], [2.846, 1.643, 4.21], [8.676, 7.764, 2.909], [8.486, 7.45, 8.121], [8.577, 0.901, 5.438], [9.265, 6.269, 5.964], [0.475, 10.034, 4.82], [9.119, 6.042, 0.358], [4.51, 8.208, 9.362], [8.823, 3.429, 6.877], [2.808, 2.663, 6.987], [7.059, 7.981, 0.049], [5.214, 7.658, 2.085], [4.781, 0.415, 8.288], [9.865, 10.025, 2.246], [10.525, 9.294, 7.619], [3.287, 3.688, 9.561], [0.876, 4.595, 1.165], [0.561, 3.52, 9.086]], "Sn": [[2.367, 3.318, 5.092], [7.233, 2.054, 6.308], [9.515, 2.437, 8.627], [3.509, 10.111, 9.618], [5.736, 4.78, 5.872], [3.97, 8.878, 3.162], [2.359, 5.752, 2.058], [10.349, 7.323, 7.299], [9.982, 4.463, 5.57], [4.563, 3.452, 0.586], [5.27, 7.067, 0.223], [9.247, 1.17, 1.537]], "Zn": [[8.978, 10.218, 6.89], [0.124, 10.181, 9.346], [8.189, 8.97, 1.406], [9.893, 6.431, 2.107], [5.306, 5.911, 3.066], [1.717, 2.576, 10.416], [7.241, 7.553, 6.417], [10.477, 4.975, 10.131], [10.48, 1.124, 5.274], [7.837, 4.553, 0.749], [7.204, 3.092, 2.985], [4.33, 2.496, 8.273], [7.944, 6.152, 3.726], [7.109, 10.38, 4.464], [2.396, 6.232, 5.213], [1.817, 1.135, 7.616], [9.609, 9.033, 4.088], [6.628, 4.304, 8.856], [2.151, 4.425, 8.064]]}}, "structure_relaxed_by_dft": {"cubic_cell_side_angstrom": 10.629, "positions_angstrom": {"Ga": [[6.059, 0.606, 1.868], [2.323, 1.233, 2.524], [0.107, 3.626, 2.651], [4.583, 10.153, 6.472], [1.782, 9.298, 5.859], [8.633, 7.489, 9.903], [2.265, 7.104, 9.41], [4.704, 7.221, 7.728]], "In": [[6.474, 0.634, 9.583], [0.82, 9.042, 1.278]], "O": [[1.96, 0.784, 9.546], [5.855, 0.666, 5.753], [1.915, 8.858, 10.016], [7.555, 0.14, 0.662], [2.754, 10.02, 7.301], [7.889, 1.054, 8.08], [6.961, 5.05, 2.438], [0.965, 7.213, 2.148], [2.544, 9.973, 2.168], [5.58, 10.036, 3.187], [6.954, 3.501, 4.885], [0.233, 2.849, 4.679], [10.569, 1.25, 7.344], [5.729, 2.418, 1.877], [8.98, 3.158, 1.792], [3.161, 6.526, 0.305], [3.844, 4.758, 5.321], [0.57, 6.444, 8.902], [9.787, 8.811, 10.519], [6.046, 5.915, 7.548], [4.931, 10.511, 0.342], [8.203, 8.976, 5.496], [5.744, 2.589, 9.77], [7.689, 1.056, 2.982], [8.381, 3.828, 9.576], [5.828, 5.175, 10.47], [9.917, 1.167, 10.206], [1.231, 7.54, 5.965], [0.554, 1.81, 2.165], [3.084, 6.366, 7.881], [5.476, 8.522, 6.741], [3.25, 6.953, 3.586], [3.484, 9.395, 5.014], [1.708, 4.534, 3.561], [6.308, 6.378, 4.826], [4.085, 4.738, 2.056], [1.225, 4.761, 6.259], [3.038, 2.192, 1.135], [5.869, 3.273, 7.248], [9.656, 5.001, 3.606], [2.857, 1.635, 4.212], [8.663, 7.755, 2.909], [8.467, 7.482, 8.106], [8.572, 0.906, 5.435], [9.218, 6.238, 5.975], [0.495, 10.027, 4.793], [9.093, 6.043, 0.358], [4.47, 8.194, 9.344], [8.818, 3.417, 6.88], [2.81, 2.667, 6.972], [7.029, 7.997, 0.034], [5.194, 7.648, 2.076], [4.786, 0.417, 8.286], [9.86, 10.013, 2.251], [10.55, 9.274, 7.596], [3.299, 3.695, 9.549], [0.876, 4.58, 1.127], [0.561, 3.517, 9.056]], "Sn": [[2.364, 3.316, 5.078], [7.227, 2.05, 6.306], [9.505, 2.428, 8.625], [3.498, 10.114, 9.617], [5.737, 4.774, 5.876], [3.961, 8.858, 3.167], [2.351, 5.742, 2.049], [10.323, 7.312, 7.279], [9.959, 4.446, 5.558], [4.566, 3.442, 0.587], [5.256, 7.058, 0.217], [9.237, 1.167, 1.54]], "Zn": [[8.987, 10.215, 6.896], [0.137, 10.177, 9.323], [8.15, 8.96, 1.426], [9.877, 6.413, 2.105], [5.275, 5.901, 3.082], [1.703, 2.603, 10.42], [7.244, 7.548, 6.41], [10.437, 4.969, 10.102], [10.476, 1.112, 5.259], [7.801, 4.561, 0.749], [7.209, 3.101, 2.992], [4.329, 2.488, 8.277], [7.922, 6.159, 3.737], [7.117, 10.359, 4.468], [2.429, 6.237, 5.258], [1.818, 1.15, 7.609], [9.613, 9.023, 4.077], [6.63, 4.303, 8.844], [2.143, 4.417, 8.05]]}}, "run_times": ["r²SCAN response to a field in our DFT code, 4 runs (99 atoms): 26 to 32 s each on one H100."]}